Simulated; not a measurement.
{"formula": "ZnIn12Bi3", "space_group": "P4/mmm", "property": "Bader charges", "method": {"name": "r²SCAN, with Bader's analysis of the density", "program": "our DFT code", "known_error": "In our tests on over 100 crystals, our DFT code's and VASP's mean charges of an element differed by 0.01 e in the median, and by about 0.3 e at most, in perchlorates, where our DFT code's match a calculation with all the electrons."}, "notes": ["Sites are numbered by element in the order of the structure's list, and are given only where an element's atoms differ by 0.05 e or more.", "A Bader charge is not an oxidation state: in a salt it's usually smaller, and in an alloy it also counts how the atoms share the space.", "Our own script averages the atoms' charges, and gives any maximum of the density on a bond between two like atoms of a non-metal or metalloid to those atoms.", "Electrons between the atoms, as in an electride, count as an atom's unless the density has a maximum there.", "The values leave out spin–orbit coupling."], "values": {"mean_charges_e": {"Zn": -0.08, "In": 0.09, "Bi": -0.32}, "charges_of_unlike_sites_e": {"In1": -0.03, "In2": 0.08, "In3": 0.08, "In4": 0.11, "In5": 0.1}, "mean_basin_volumes_Å3": {"Zn": 20.8, "In": 26.4, "Bi": 33.1}}, "structure": {"cell": {"a": 5.01, "c": 17.385}, "sites": [["Zn", "1a", 0, 0, 0], ["In", "1c", 0.5, 0.5, 0], ["In", "1d", 0.5, 0.5, 0.5], ["In", "2h", 0.5, 0.5, 0.2468], ["In", "4i", 0, 0.5, 0.1105], ["In", "4i", 0, 0.5, 0.3707], ["Bi", "1b", 0, 0, 0.5], ["Bi", "2g", 0, 0, 0.2335]], "relaxed_in": "r²SCAN", "starting_structure": "a calculated one from the Alexandria database"}, "ground_state": {"method": "r²SCAN", "program": "our DFT code", "energy_above_hull_meV_per_atom": 90, "magnetic_order": "none"}, "run_times": {"this_property": ["Our DFT code, r²SCAN single point with Bader charges (16 atoms, 196 k-points): 41 s on 4 vCPUs (AMD EPYC)."]}}